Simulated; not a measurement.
{"formula": "SrNbSbO6", "space_group": "P-31c", "property": "dielectric response", "method": {"name": "r²SCAN perturbation theory, at 0 K", "program": "dft", "known_error": "In our tests against measurements, in r²SCAN, electronic permittivities under 5, in transition metals' compounds, were typically 10% off (4 crystals), and static ones under 20 were 4% off (85, mostly measured at room temperature)."}, "notes": ["The indices and the reflectance, at normal incidence, hold well below the gap and above the vibrations, and the polarisability is by Clausius and Mossotti's relation. A single permittivity is a mean over directions, and the single index and the reflectance follow from the mean electronic permittivity. The principal indices are listed lowest first, and the birefringence is their spread.", "Tensors have x along a and y in the plane of a and b, and a Born tensor is that of the atom at its site's listed position, with a row for each direction of the field.", "The listed frequencies are harmonic, at Γ and transverse, with each degenerate set given once. Stability away from Γ wasn't calculated.", "The values leave out spin–orbit coupling.", "The remaining notes are on the crystal's structure and ground state.", "In a wide-gap oxide of Ti, V, Nb, Ta, Mo or W, the gap in r²SCAN is typically 0 to 15% below the measured edge of absorption, by our tests."], "structure": {"cell": {"a": 5.332, "c": 10.628}, "sites": [["Sr", "2b", 0, 0, 0], ["Nb", "2c", "1/3", "2/3", 0.25], ["Sb", "2d", "2/3", "1/3", 0.25], ["O", "12i", 0.0014, 0.3825, 0.6467]], "relaxed_in": "r²SCAN", "starting_structure": "a calculated one from the Alexandria database"}, "values": {"static_permittivity": 14.3, "electronic_permittivity": 3.73, "ionic_permittivity": 10.6, "refractive_index": 1.93, "principal_refractive_indices": [1.728, 2.027, 2.027], "birefringence": 0.299, "reflectance_below_the_gap": 0.101, "electronic_polarisability_Å3_per_formula_unit": 14.9, "static_permittivity_tensor": [[16.0, 0, 0], [0, 16.0, 0], [0, 0, 10.9]], "electronic_permittivity_tensor": [[4.11, 0, 0], [0, 4.11, 0], [0, 0, 2.99]], "born_charges_e": [{"site": "Sr", "mean": 2.72, "tensor": [[2.49, 0.13, 0], [-0.13, 2.49, 0], [0, 0, 3.16]]}, {"site": "Nb", "mean": 5.81, "tensor": [[6.8, 0, 0], [0, 6.8, 0], [0, 0, 3.82]]}, {"site": "Sb", "mean": 4.51, "tensor": [[5.56, 0, 0], [0, 5.56, 0], [0, 0, 2.39]]}, {"site": "O", "mean": -2.17, "tensor": [[-3.23, -0.6, 0.64], [-0.49, -1.73, -0.17], [0.54, -0.28, -1.56]]}], "infrared_active_frequencies_cm-1": [87, 106, 125, 139, 178, 240, 283, 311, 444, 503, 517, 548, 562, 630], "permittivity_that_each_adds": [1.46, 0.13, 1.54, 0.65, 0.03, 0.04, 3.28, 0.33, 1.97, 0.03, 0.61, 0.34, 0.14, 0.01], "other_optical_frequencies_cm-1": [65, 95, 99, 177, 200, 251, 270, 289, 291, 314, 453, 513, 524, 553, 637, 651, 652, 678, 713, 715], "highest_polar_longitudinal_frequency_cm-1": 713}, "ground_state": {"method": "r²SCAN", "program": "dft", "energy_above_hull_meV_per_atom": 58, "magnetic_order": "none"}, "notes_on_the_results": {"notes": ["Of the 10.6 that the ions add to the mean permittivity, 3.28 comes from the vibration at 283 cm⁻¹ (kinetic energy 66% O and 33% Nb), 1.97 from that at 444 cm⁻¹ (94% O) and 1.54 from that at 125 cm⁻¹ (78% Sr). The lowest vibration that adds 0.1 or more is at 87 cm⁻¹ (45% Sb, 37% Nb and 11% Sr), and adds 1.46. The polar vibrations' mean frequency, weighted by what each adds and taken over inverse squares, is 163 cm⁻¹.", "The lowest optical vibration's kinetic energy is 40% Sb, 30% O and 30% Nb, and the highest one's 100% O.", "The structure's symmetry forbids piezoelectricity."]}, "run_times": {"this_property": ["r²SCAN DFPT Γ-point phonons, permittivity and Born charges with their ground state (18 atoms, 48 k-points, further k-points of its own for the field's response): 55 s on 16 vCPUs (Intel Xeon)."]}}